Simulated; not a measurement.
{"formula": "YPd6Sn", "space_group": "P4/mmm", "property": "Mössbauer parameters", "of": {"nucleus": "119Sn"}, "method": {"name": "r²SCAN", "program": "dft", "known_error": "In our tests its isomer shifts missed 27 measured ones by 0.12 mm/s on average, and its splittings were typically a quarter off, and too large for tin(II)."}, "notes": ["The parameters are for atoms at rest. Velocities are for the γ ray of 23.87 keV. The splitting has the sign of eQVzz, for the excited level's tabulated quadrupole moment Q of −132 mb (Stone, IAEA, INDC(NDS)-0833, 2021).", "The isomer shift is against CaSnO₃ or SnO₂, from the density at the nucleus by a straight line that is fitted to the measured shifts of 27 sites. How well it ranks similar crystals hasn't been tested.", "Spin–orbit coupling is left out, which can move the gradients at and beside Sn. In our tests it moved some heavy elements' by next to nothing, and Bi's in Bi₂Se₃ by over half."], "structure": {"cell": {"a": 4.069, "c": 8.025}, "sites": [["Y", "1a", 0, 0, 0], ["Pd", "1c", 0.5, 0.5, 0], ["Pd", "1d", 0.5, 0.5, 0.5], ["Pd", "4i", 0, 0.5, 0.2595], ["Sn", "1b", 0, 0, 0.5]], "relaxed_in": "r²SCAN", "starting_structure": "a calculated one from the Alexandria database"}, "values": {"sites": {"Sn": {"isomer_shift_mm_per_s": 1.74, "quadrupole_splitting_mm_per_s": 0.18, "Vzz_1e21_V_per_m2": -2.16, "asymmetry": 0, "Vzz_axis": "along c"}}}, "ground_state": {"method": "r²SCAN", "program": "dft", "energy_above_hull_meV_per_atom": 4, "magnetic_order": "none"}, "notes_on_the_results": {"notes": ["By Löwdin's projections, Sn's valence shell holds 1.43 s and 2.44 p electrons, of which the p orbital along the axis of Vzz holds 0.84 electrons, and the two across it 0.80 each on average. These counts move charge from anions to cations, so they compare only between sites with like neighbours, and to about 0.03 electron. In our tests an imbalance of under 0.2 electron followed the gradient poorly. In a few test crystals an s electron was worth about +3.6 mm/s of shift, and a p electron −0.4."]}, "run_times": {"this_property": ["r²SCAN single point with electric field gradients (8 atoms, 2,744 k-points): 14 s on 16 vCPUs (AMD EPYC).", "r²SCAN single point with electric field gradients (8 atoms, 1,440 k-points): 29 s on 4 vCPUs (AMD EPYC).", "r²SCAN single point (8 atoms, 648 k-points): 22 s on 4 vCPUs (AMD EPYC).", "Together these used 7.1 vCPU-minutes."]}}